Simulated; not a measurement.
{"formula": "AgAuZn5", "space_group": "P4/mmm", "property": "relaxed structure and formation energy", "method": {"name": "r²SCAN", "program": "dft", "known_error": "On alloys and other crystals with few anions or none in our tests, it missed measured formation enthalpies by 0.05 eV per atom and volumes by 1.5% on average. Its competing phases and elements may have used any of our builds. Put on one zero, their energies agreed within 0.13 meV per atom in nine of ten, but about one magnetic run in fifty ended in another state."}, "notes": ["A learned potential took the relaxation's first steps, and DFT finished it. No distortion of lower symmetry was looked for, except any that an order of spins or orbitals brings, so the crystal may be unstable against one.", "The values with spin–orbit coupling rest on a further run, with no atom moved. All the others leave it out.", "The hull is built from a list of measured and predicted phases of these elements, in the same method. Most of those were relaxed by a learned potential and then loosely by DFT, which in a few left the potential's cell as it was.", "In our tests the cohesive energies of 22 transition metals missed by 0.4 eV per atom on average, and a compound carries its elements' errors in proportion.", "The states at the Fermi level are averaged over about 0.1 eV.", "A label such as Zn1 counts that element's sites, in the structure's order.", "The formation energy is relative to fcc Ag, fcc Au and hcp Zn.", "Our list of phases has no other structure of this formula, so none was compared."], "structure": {"cell": {"a": 3.878, "c": 7.504}, "sites": [["Ag", "1a", 0, 0, 0], ["Au", "1d", 0.5, 0.5, 0.5], ["Zn", "1c", 0.5, 0.5, 0], ["Zn", "4i", 0, 0.5, 0.2661]], "relaxed_in": "r²SCAN", "before_relaxation": {"source": "a calculated one from the Alexandria database", "space_group": "P4/mmm", "cell": {"a": 3.984, "c": 7.445}, "sites": [["Ag", "1a", 0, 0, 0], ["Au", "1d", 0.5, 0.5, 0.5], ["Zn", "1c", 0.5, 0.5, 0], ["Zn", "4i", 0, 0.5, 0.2648]]}}, "values": {"formation_energy_eV_per_atom": -0.056, "energy_above_hull_meV_per_atom": 68, "cohesive_energy_eV_per_atom": 2.01, "band_gap_eV": 0.0, "states_at_fermi_level_per_eV_per_atom": 0.27, "unenhanced_sommerfeld_coefficient_mJ_per_K2_per_mol_of_atoms": 0.63, "density_g_per_cm3": 9.3, "volume_Å3_per_atom": 16.12, "magnetic_order": "none", "formation_energy_with_spin_orbit_eV_per_atom": -0.063, "band_gap_with_spin_orbit_eV": 0.0, "states_at_fermi_level_with_spin_orbit_per_eV_per_atom": 0.27, "dimensions_of_bonding": 3, "is_polar": false, "nearest_neighbours_Å": {"Au–Zn": 2.62, "Ag–Zn": 2.74}, "neighbours": {"Ag": "12 Zn (4 at 2.74 and 8 at 2.78 Å) [cuboctahedron]", "Au": "8 Zn at 2.62 Å [distorted cube]", "Zn1": "4 Ag at 2.74 Å and 8 Zn at 2.78 Å [cuboctahedron]", "Zn2": "2 Au at 2.62 Å, 6 Zn (4 at 2.74 and 2 at 2.78 Å) and 2 Ag at 2.78 Å"}, "shortest_distances_of_other_pairs_Å": {"Ag–Ag": 3.88, "Au–Au": 3.88}, "lowest_mixture_of_other_formulas": [{"formula": "AuZn3", "space_group": "Pm-3n", "share_of_atoms": 0.571, "formation_energy_eV_per_atom": -0.18, "structure_is_from": "the Materials Project"}, {"formula": "AgZn2", "space_group": "Fd-3m", "share_of_atoms": 0.429, "formation_energy_eV_per_atom": -0.048, "structure_is_by_analogy": true}], "energy_above_that_mixture_meV_per_atom": 68}, "notes_on_the_results": {"notes": ["No lower state came from starting with parallel spins."]}, "run_times": {"relaxation_and_ground_state": ["The learned potential PET-MAD, first guess at the structure, which DFT may not use (7 atoms): 10 s on 4 vCPUs (AMD EPYC).", "r²SCAN single point, 5 runs (7 atoms): from 9 s (294 k-points, light settings) to 15 s (294 k-points, spin-polarised, light settings) on 4 vCPUs (Intel Xeon), summing to 58 s.", "r²SCAN relaxation (7 atoms, 384 k-points, 6 steps): 24 s on 4 vCPUs (Intel Xeon).", "r²SCAN relaxation (7 atoms, 810 k-points, 7 steps): 7 s on 16 vCPUs (AMD EPYC).", "r²SCAN single point with band energies (7 atoms, 384 k-points, bands at 175 k-points): 15 s on 4 vCPUs (Intel Xeon).", "r²SCAN single point with density of states (7 atoms, 216 k-points, 1,728-point k-mesh for the density of states): 24 s on 4 vCPUs (Intel Xeon).", "r²SCAN+SOC single point with density of states (7 atoms, 216 k-points, 1,728-point k-mesh for the density of states): 16 s on 16 vCPUs (Intel Xeon).", "Together these used 15 vCPU-minutes."]}}